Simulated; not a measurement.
{"formula": "Li3N", "space_group": "P6/mmm", "property": "how the gap and the moments change with volume and pressure", "method": {"name": "a calculation under pressure, starting from the crystal as relaxed in vdW-DF2", "program": "VASP 6.6.1", "run_in": "vdW-DF2", "as_run": ["VASP calculated the response to pressure, in vdW-DF2."], "in_general": "The crystal is held at 2% less and more volume, or 1% if its gap is narrow, with its shape and atoms relaxed, in the ground state's own method and magnetic order. The gap is that method's own, and not a hybrid's. No slope counts where the two sides differ widely, as when another band edge or spin state takes over. Our DFT code or VASP gives each cell's forces, stress, moments and levels. Our DFT code relaxes the atoms, and our own scripts do so for VASP, whose stress they correct for its cutoff. They also choose the cells and take differences."}, "notes": ["These calculations were built for searches that have targets. A number that is said to meet or count for no target, or not to be judged, is one that we don't rely on."], "values": {"gap's_slope_with_the_logarithm_of_the_volume_in_eV": null, "gap's_slope_with_pressure_in_meV_per_GPa": null, "least_direct_gap's_slope_with_the_logarithm_of_the_volume_in_eV": -2.98, "growth_of_the_moments_for_1%_more_volume_in_%": null, "bulk_modulus_under_hydrostatic_pressure_in_GPa": 53}, "structure": {"cell": {"a": 3.648, "c": 3.876}, "sites": [["Li", "1a", 0, 0, 0], ["Li", "2d", "1/3", "2/3", 0.5], ["N", "1b", 0, 0, 0.5]], "relaxed_in": "vdW-DF2", "starting_structure": "a measured one from the Crystallography Open Database"}, "notes_on_the_results": {"notes": ["VASP calculated the response to pressure, in vdW-DF2.", "Under pressure: with 2% less and more volume (steps of 0.02 in ln V), and the shape and atoms relaxed, the pressure changes by +1.10 and −1.02 GPa, which is a bulk modulus of 52.9 GPa. Each 1% of volume changes a by 0.33% and c by 0.33%.", "The vdW-DF2 gap changes by +35 meV when squeezed and by −55 meV when stretched. Those make no single slope, as the bottom of the conduction bands moves to another k-point when squeezed. The squeezed side alone gives a dE/d ln V of −1.74 eV and the stretched side −2.73, and neither counts for a target.", "The least direct gap changes by +60 meV when squeezed and by −59 meV when stretched, so its dE/d ln V is −2.98 eV and its dE/dP is 56.3 meV per GPa."]}, "run_times": {"this_calculation": ["The learned potential PET-OMat, finite-difference Hessian to precondition DFT's relaxation, 5 runs (4 atoms): 1 s each on 4 vCPUs (Intel Xeon), summing to 5 s.", "VASP, vdW-DF2 relaxation in a fixed cell, 5 runs (4 atoms, 10×10×10 k-mesh, 1 step): 19 to 98 s each on 16 vCPUs, summing to 3.0 min.", "VASP, vdW-DF2 single point with band energies, 3 runs (4 atoms, bands at 58 k-points): from 19 s to 29 s (both of those: 294 k-points) on 16 vCPUs (Intel Xeon), summing to 69 s.", "Together these used 66 vCPU-minutes."]}}